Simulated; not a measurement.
{"series": "A free film of monoclinic (P2₁/c) HfO2 with (111) faces, with its lattice free, bare", "what_changes": "the thickness", "about": "These values are gathered from the members' own records, and the series may have further members that aren't given here. A pair of members is compared in the methods that have both. The methods disagree on it if two put it in opposite orders, each by more than any stated margin, and it's otherwise too close to tell if one is within that margin. Signs are counted likewise. A percentage is null where the mean size is within the margin. Agreement between methods doesn't show that they're right.", "quantities": [{"quantity": "the mean surface energy of its two faces, in J/m²", "methods_and_checks": ["Single points, in VASP unless another code is named, on r²SCAN+rVV10 structures that the learned potential PET-MAD searched, at 0 K with static nuclei. One-shot HSE06 is HSE06's energy and levels on r²SCAN+rVV10's orbitals, without self-consistency. r²SCAN+rVV10's bare surface energies, as means over Wulff shapes, against 17 measured on oxides, nearly all by calorimetry on powders: 28% off on average (our mark is 25%), and 7 are too large in size; the changes between them are 79% off (mark 50%), and 37 of 49 go the right way. This missed our marks. The measurements disagree too: monoclinic ZrO2 has 3.45 J/m² by its heat of solution (Radha et al., 2009), and 1.93 by that of adsorbing water (Drazin and Castro, 2015). r²SCAN+rVV10's shifts of the outer atoms, against 18 from diffraction on TiO2, Al2O3, MgO and ZnO: 64% off on average (our mark is 40%), and 12 are too large in size; 16 of 18 have the right sign. This missed our marks. A search with twice the effort, from another seed, found a lower form, by over 0.02 J/m², in 0 of 40 bare films that keep their phase. The largest gain was 0.00 J/m², or 0% of their mean surface energy. The records give the forms so found, but a film with no such start may have missed as much."], "members": [{"member": "2 layers", "note": "It has left its phase, as it was cut."}, {"member": "3 layers", "r²SCAN+rVV10": 1.597, "r²SCAN": 1.378, "PBEsol": 1.288, "LDA": 1.48, "one-shot HSE06": 1.234, "HSE06": 1.23}, {"member": "5 layers", "r²SCAN+rVV10": 1.667, "r²SCAN": 1.437, "PBEsol": 1.345, "LDA": 1.542, "one-shot HSE06": 1.29}, {"member": "8 layers", "r²SCAN+rVV10": 1.693, "r²SCAN": 1.46, "PBEsol": 1.367, "LDA": 1.563, "one-shot HSE06": 1.314}], "agreement": {"margin": 0.02, "all methods": {"on_each_member's_sign": {"agree": 3, "disagree": 0}, "on_each_pair's_order": {"agree": 3, "disagree": 0}}, "r²SCAN against r²SCAN+rVV10": {"on_each_member's_sign": {"agree": 3, "disagree": 0}, "on_each_pair's_order": {"agree": 3, "disagree": 0}, "mean_difference": -0.227, "mean_absolute_difference_as_percent_of_the_mean_size": 13.8, "mean_absolute_difference_in_changes_between_members_as_percent_of_their_mean_size": 14.6}, "PBEsol against r²SCAN+rVV10": {"on_each_member's_sign": {"agree": 3, "disagree": 0}, "on_each_pair's_order": {"agree": 3, "disagree": 0}, "mean_difference": -0.319, "mean_absolute_difference_as_percent_of_the_mean_size": 19.3, "mean_absolute_difference_in_changes_between_members_as_percent_of_their_mean_size": 17.7}, "LDA against r²SCAN+rVV10": {"on_each_member's_sign": {"agree": 3, "disagree": 0}, "on_each_pair's_order": {"agree": 3, "disagree": 0}, "mean_difference": -0.124, "mean_absolute_difference_as_percent_of_the_mean_size": 7.5, "mean_absolute_difference_in_changes_between_members_as_percent_of_their_mean_size": 13.5}, "one-shot HSE06 against r²SCAN+rVV10": {"on_each_member's_sign": {"agree": 3, "disagree": 0}, "on_each_pair's_order": {"agree": 3, "disagree": 0}, "mean_difference": -0.373, "mean_absolute_difference_as_percent_of_the_mean_size": 22.6, "mean_absolute_difference_in_changes_between_members_as_percent_of_their_mean_size": 16.7}}}, {"quantity": "the film's energy over the compound's usual crystal, in meV per cation", "methods_and_checks": ["Single points, in VASP unless another code is named, on r²SCAN+rVV10 structures that the learned potential PET-MAD searched, at 0 K with static nuclei. One-shot HSE06 is HSE06's energy and levels on r²SCAN+rVV10's orbitals, without self-consistency. r²SCAN+rVV10's bare surface energies, as means over Wulff shapes, against 17 measured on oxides, nearly all by calorimetry on powders: 28% off on average (our mark is 25%), and 7 are too large in size; the changes between them are 79% off (mark 50%), and 37 of 49 go the right way. This missed our marks. The measurements disagree too: monoclinic ZrO2 has 3.45 J/m² by its heat of solution (Radha et al., 2009), and 1.93 by that of adsorbing water (Drazin and Castro, 2015). r²SCAN+rVV10's shifts of the outer atoms, against 18 from diffraction on TiO2, Al2O3, MgO and ZnO: 64% off on average (our mark is 40%), and 12 are too large in size; 16 of 18 have the right sign. This missed our marks. A search with twice the effort, from another seed, found a lower form, by over 0.02 J/m², in 0 of 40 bare films that keep their phase. The largest gain was 0.00 J/m², or 0% of their mean surface energy. The records give the forms so found, but a film with no such start may have missed as much."], "members": [{"member": "2 layers", "note": "It has left its phase, as it was cut.", "r²SCAN+rVV10": 877.7, "r²SCAN": 761.1, "PBEsol": 696.2, "LDA": 779.8, "one-shot HSE06": 682.8, "HSE06": 682.0}, {"member": "3 layers", "r²SCAN+rVV10": 807.4, "r²SCAN": 696.5, "PBEsol": 651.2, "LDA": 748.3, "one-shot HSE06": 623.6, "HSE06": 621.7}, {"member": "5 layers", "r²SCAN+rVV10": 505.5, "r²SCAN": 435.7, "PBEsol": 408.0, "LDA": 467.7, "one-shot HSE06": 391.4}, {"member": "8 layers", "r²SCAN+rVV10": 320.8, "r²SCAN": 276.8, "PBEsol": 259.2, "LDA": 296.3, "one-shot HSE06": 249.1}], "agreement": {"margin": 8.0, "all methods": {"on_each_member's_sign": {"agree": 4, "disagree": 0}, "on_each_pair's_order": {"agree": 6, "disagree": 0}}, "r²SCAN against r²SCAN+rVV10": {"on_each_member's_sign": {"agree": 4, "disagree": 0}, "on_each_pair's_order": {"agree": 6, "disagree": 0}, "mean_difference": -85.3, "mean_absolute_difference_as_percent_of_the_mean_size": 13.6, "mean_absolute_difference_in_changes_between_members_as_percent_of_their_mean_size": 13.1}, "PBEsol against r²SCAN+rVV10": {"on_each_member's_sign": {"agree": 4, "disagree": 0}, "on_each_pair's_order": {"agree": 6, "disagree": 0}, "mean_difference": -124.0, "mean_absolute_difference_as_percent_of_the_mean_size": 19.8, "mean_absolute_difference_in_changes_between_members_as_percent_of_their_mean_size": 21.2}, "LDA against r²SCAN+rVV10": {"on_each_member's_sign": {"agree": 4, "disagree": 0}, "on_each_pair's_order": {"agree": 6, "disagree": 0}, "mean_difference": -54.8, "mean_absolute_difference_as_percent_of_the_mean_size": 8.7, "mean_absolute_difference_in_changes_between_members_as_percent_of_their_mean_size": 12.2}, "one-shot HSE06 against r²SCAN+rVV10": {"on_each_member's_sign": {"agree": 4, "disagree": 0}, "on_each_pair's_order": {"agree": 6, "disagree": 0}, "mean_difference": -141.0, "mean_absolute_difference_as_percent_of_the_mean_size": 22.5, "mean_absolute_difference_in_changes_between_members_as_percent_of_their_mean_size": 22.3}, "HSE06 against r²SCAN+rVV10": {"on_each_member's_sign": {"agree": 2, "disagree": 0}, "on_each_pair's_order": {"agree": 1, "disagree": 0}, "mean_difference": -191.0, "mean_absolute_difference_as_percent_of_the_mean_size": 22.6, "mean_absolute_difference_in_changes_between_members_as_percent_of_their_mean_size": 14.2}}}, {"quantity": "the film's gap, in eV", "methods_and_checks": ["Single points, in VASP unless another code is named, on r²SCAN+rVV10 structures that the learned potential PET-MAD searched, at 0 K with static nuclei. One-shot HSE06 is HSE06's energy and levels on r²SCAN+rVV10's orbitals, without self-consistency. The crystals' ionisation energies in HSE06, one-shot or self-consistent, against 9 from photoemission on oxides and GaN: 7% off on average (our mark is 10%), and 3 are too large in size; the changes between them are 71% off (mark 50%), and 24 of 27 go the right way. This missed our marks. A search with twice the effort, from another seed, found a lower form, by over 0.02 J/m², in 0 of 40 bare films that keep their phase. The largest gain was 0.00 J/m², or 0% of their mean surface energy. The records give the forms so found, but a film with no such start may have missed as much. One-shot gaps are wider than self-consistent ones by 10% in TiO2, 32% in CeO2, and within 5% of them in our other compounds that had both."], "members": [{"member": "2 layers", "note": "It has left its phase, as it was cut.", "r²SCAN+rVV10": 5.21, "one-shot HSE06": 6.47, "HSE06": 6.37}, {"member": "3 layers", "r²SCAN+rVV10": 4.69, "one-shot HSE06": 5.92, "HSE06": 5.8}, {"member": "5 layers", "r²SCAN+rVV10": 4.59, "one-shot HSE06": 5.8}, {"member": "8 layers", "r²SCAN+rVV10": 4.43, "one-shot HSE06": 5.64}], "agreement": {"margin": 0.05, "all methods": {"on_each_member's_sign": {"agree": 4, "disagree": 0}, "on_each_pair's_order": {"agree": 6, "disagree": 0}}, "one-shot HSE06 against r²SCAN+rVV10": {"on_each_member's_sign": {"agree": 4, "disagree": 0}, "on_each_pair's_order": {"agree": 6, "disagree": 0}, "mean_difference": 1.23, "mean_absolute_difference_as_percent_of_the_mean_size": 26.0, "mean_absolute_difference_in_changes_between_members_as_percent_of_their_mean_size": 7.0}, "HSE06 against r²SCAN+rVV10": {"on_each_member's_sign": {"agree": 2, "disagree": 0}, "on_each_pair's_order": {"agree": 1, "disagree": 0}, "mean_difference": 1.13, "mean_absolute_difference_as_percent_of_the_mean_size": 22.9, "mean_absolute_difference_in_changes_between_members_as_percent_of_their_mean_size": 9.6}}}, {"quantity": "the crystal's ionisation energy through the film's faces, as their mean, in eV", "methods_and_checks": ["Single points, in VASP unless another code is named, on r²SCAN+rVV10 structures that the learned potential PET-MAD searched, at 0 K with static nuclei. One-shot HSE06 is HSE06's energy and levels on r²SCAN+rVV10's orbitals, without self-consistency. The crystals' ionisation energies in HSE06, one-shot or self-consistent, against 9 from photoemission on oxides and GaN: 7% off on average (our mark is 10%), and 3 are too large in size; the changes between them are 71% off (mark 50%), and 24 of 27 go the right way. This missed our marks. A search with twice the effort, from another seed, found a lower form, by over 0.02 J/m², in 0 of 40 bare films that keep their phase. The largest gain was 0.00 J/m², or 0% of their mean surface energy. The records give the forms so found, but a film with no such start may have missed as much. One-shot gaps are wider than self-consistent ones by 10% in TiO2, 32% in CeO2, and within 5% of them in our other compounds that had both."], "members": [{"member": "2 layers", "note": "It has left its phase, as it was cut."}, {"member": "3 layers", "r²SCAN+rVV10": 7.37, "one-shot HSE06": 8.1, "HSE06": 8.07}, {"member": "5 layers", "r²SCAN+rVV10": 7.34, "one-shot HSE06": 8.08}, {"member": "8 layers", "r²SCAN+rVV10": 7.38, "one-shot HSE06": 8.11}], "agreement": {"margin": 0.05, "all methods": {"on_each_member's_sign": {"agree": 3, "disagree": 0}, "on_each_pair's_order": {"agree": 0, "disagree": 0, "too_close_to_tell": 3}}, "one-shot HSE06 against r²SCAN+rVV10": {"on_each_member's_sign": {"agree": 3, "disagree": 0}, "on_each_pair's_order": {"agree": 0, "disagree": 0, "too_close_to_tell": 3}, "mean_difference": 0.733, "mean_absolute_difference_as_percent_of_the_mean_size": 10.0, "mean_absolute_difference_in_changes_between_members_as_percent_of_their_mean_size": null}}}, {"quantity": "the mean strain of the free lattice, in per cent", "methods_and_checks": ["Single points, in VASP unless another code is named, on r²SCAN+rVV10 structures that the learned potential PET-MAD searched, at 0 K with static nuclei. One-shot HSE06 is HSE06's energy and levels on r²SCAN+rVV10's orbitals, without self-consistency. It hasn't been checked against measurements. A search with twice the effort, from another seed, found a lower form, by over 0.02 J/m², in 0 of 40 bare films that keep their phase. The largest gain was 0.00 J/m², or 0% of their mean surface energy. The records give the forms so found, but a film with no such start may have missed as much."], "members": [{"member": "2 layers", "note": "It has left its phase, as it was cut.", "r²SCAN+rVV10": -9.69}, {"member": "3 layers", "r²SCAN+rVV10": -2.05}, {"member": "5 layers", "r²SCAN+rVV10": -1.1}, {"member": "8 layers", "r²SCAN+rVV10": -0.68}]}]}